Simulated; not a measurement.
{"formula": "Y2Ti2O7", "space_group": "P2_1", "property": "refractive index and optical absorption", "method": {"name": "r²SCAN by independent particles, moved to HSE06's gap, without excitons, local fields, phonons or spin–orbit coupling", "program": "dft", "known_error": "In our tests on 54 crystals with direct gaps over 1.2 eV, it missed the refractive index measured below the gap by 3% on average, while Abbe numbers were about a quarter too high, and absorption near the edge was often only half the measured."}, "notes": ["The onsets share the error of HSE06's gap. In our tests on 35 oxides of early transition metals to which it gave over 4 eV, HSE06's gap was always wider than the measured one, mostly an edge of absorption, by 1.0 eV on average.", "The remaining notes are on the crystal's structure and ground state.", "In a wide-gap oxide of Ti, V, Nb, Ta, Mo or W, the gap in r²SCAN is typically 0 to 15% below the measured edge of absorption, by our tests."], "structure": {"cell": {"a": 7.47, "b": 5.316, "c": 13.088, "beta": 98.33}, "sites": [["Y", "2a", 0.1422, 0, 0.0639], ["Y", "2a", 0.234, 0.4111, 0.4242], ["Y", "2a", 0.2849, 0.8878, 0.6322], ["Y", "2a", 0.3542, 0.4229, 0.8859], ["Ti", "2a", 0.0305, 0.4087, 0.6228], ["Ti", "2a", 0.0709, 0.9265, 0.8209], ["Ti", "2a", 0.4102, 0.4366, 0.1727], ["Ti", "2a", 0.4693, 0.9081, 0.3733], ["O", "2a", 0.0095, 0.075, 0.6793], ["O", "2a", 0.0579, 0.6796, 0.5252], ["O", "2a", 0.0737, 0.2043, 0.9072], ["O", "2a", 0.1276, 0.5949, 0.7327], ["O", "2a", 0.139, 0.7096, 0.931], ["O", "2a", 0.1722, 0.3157, 0.1852], ["O", "2a", 0.2214, 0.9871, 0.3841], ["O", "2a", 0.2727, 0.2949, 0.5914], ["O", "2a", 0.3265, 0.0185, 0.8047], ["O", "2a", 0.366, 0.737, 0.1171], ["O", "2a", 0.4129, 0.2314, 0.0537], ["O", "2a", 0.4224, 0.5728, 0.3222], ["O", "2a", 0.4557, 0.6767, 0.5271], ["O", "2a", 0.487, 0.5959, 0.7357]], "relaxed_in": "r²SCAN", "starting_structure": "a guess, made by putting other elements into another crystal's structure, and relaxing or resizing it with learned potentials"}, "values": {"refractive_index_at_long_wavelengths": 2.14, "electronic_permittivity": 4.57, "refractive_index_at_589_nm": 2.19, "refractive_index_at_589_nm_by_polarisation": {"at 4° from c": 2.16, "nearly perpendicular to the bc plane": 2.19, "along b": 2.23}, "birefringence_at_long_wavelengths": 0.061, "birefringence_at_589_nm": 0.066, "abbe_number": 29, "onset_of_direct_absorption_at_1_per_μm_eV": 4.81, "onset_above_band_gap_eV": 0.08, "onset_of_direct_absorption_at_10_per_μm_eV": 5.13, "direct_absorption_at_589_nm_per_μm": 0, "efficiency_of_an_ideal_solar_cell_0.5_μm_thick_by_direct_absorption_percent": 0.0}, "measured": ["Measured on Y2Ti2O7 (Fd-3m): refractive index 2.34 (quoted bulk value)."], "ground_state": {"method": "r²SCAN", "program": "dft", "energy_above_hull_meV_per_atom": 0, "magnetic_order": "none"}, "notes_on_the_results": {"notes": ["Every transition is moved up by 1.20 eV, which makes the least direct gap 4.74 eV, as in HSE06. That is also its band gap.", "The transition across r²SCAN's least direct gap, at Γ, is weak: its Kane energy 2|p|²/m is 0.12 eV, as a mean over polarisations. The first transition at that point whose mean Kane energy is 1 eV or more lies 0.94 eV higher.", "Some polarisation reaches 1 per μm at 4.76 eV, and at 4.92 eV all of them do, a spread of 0.15 eV. The first polarisation lies along b and the last along c, 90° apart.", "Up to 12 eV, the mean ε₂, smoothed by 0.1 eV, has peaks of 6.5 at 6.3 eV and 5.6 at 10.0 eV."]}, "run_times": {"this_property": ["HSE06 single point with band energies (44 atoms, 12 k-points, bands at 6 k-points): 47 s on 16 vCPUs (AMD EPYC).", "r²SCAN single point with independent-particle optics (44 atoms, 36 k-points, 18-point k-mesh for the optics, 373 bands, k·p interpolation between the k-points): 80 s on 16 vCPUs (AMD EPYC).", "r²SCAN single point with independent-particle optics (44 atoms, 36 k-points, 1 k-point for the optics, 151 empty bands): 50 s on 16 vCPUs (AMD EPYC).", "Together these used 47 vCPU-minutes."]}}